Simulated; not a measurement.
{"series": "On fluorinated α-Al₂O₃(0001), with 10.2 F per nm², AlCl(CH₃)₂ hands one Cl after another to one Al atom", "what_changes": "the number that the atom has already", "about": "These values are gathered from the members' own records, and the series may have further members that aren't given here. A pair of members is compared in the methods that have both. The methods disagree on it if two put it in opposite orders, each by more than any stated margin, and it's otherwise too close to tell if one is within that margin. Signs are counted likewise. A percentage is null where the mean size is within the margin. Agreement between methods doesn't show that they're right.", "quantities": [{"quantity": "the adsorption energy, in eV", "methods_and_checks": ["A model of a step in thermal atomic layer etching. Materials and reagents are varied systematically, so this pair needn't be a known or workable etch. A star marks what is bound to the surface. Each gas is the one written molecule, though some would condense or form dimers, as those of Al and Ga do strongly. Plane-wave PAW DFT on slabs in the DFT code, with no zero-point terms. A learned potential proposed the structures, r²SCAN+rVV10 converged them, and any other method is a single point on those. This sort missed our check against the temperatures at which chlorosilanes begin to exchange Cl for F on fluoride powders, which tests only an order. Over 14 cases, the path's highest point over the free reagent in r²SCAN+rVV10 put 16 of 22 like pairs (73%) in the measured order, where the mark was 75% and chance gives 50%. No other reagent or sort of surface was tested. Si(CH₃)₄, which doesn't react, lay above SiCl₄ on 5 of the 5 fluorides that have both values, where the mark was 5 of 6. No single step's measured barrier was found. RPBE has no dispersion term, so can put a state that dispersion binds, as it does a large adsorbed molecule, far too high. The methods' agreement is therefore also counted without it. A search with twice the effort and another seed led DFT to a highest saddle or a product over 0.1 eV lower in 8 of 28 repeated cases (by up to 1.19 eV), and to another sort of outcome in 3. On bare oxides alone, it found a lower one in 4 of 7. "], "members": [{"member": "0", "note": "F* + AlCl(CH₃)₂ → Cl* + AlF(CH₃)₂. The gas is bound as an adduct, by its Al to the surface's F. It's on the prepared surface, which can rebuild to a lower form. Its own record lists a doubt.", "r²SCAN+rVV10": -1.77, "HSE06-D3(BJ)": -1.78, "rev-vdW-DF2": -1.55, "RPBE": -0.76, "ωB97M-V": -1.75}, {"member": "1", "note": "F* + AlCl(CH₃)₂ → Cl* + AlF(CH₃)₂. The gas is bound as an adduct, by its Al to the surface's F. Its own record lists a doubt.", "r²SCAN+rVV10": -1.76, "HSE06-D3(BJ)": -1.78, "rev-vdW-DF2": -1.53, "RPBE": -0.72, "ωB97M-V": -1.75}], "agreement": {"margin": 0.03, "all methods but RPBE": {"on_each_member's_sign": {"agree": 2, "disagree": 0}, "on_each_pair's_order": {"agree": 0, "disagree": 0, "too_close_to_tell": 1}}, "all methods": {"on_each_member's_sign": {"agree": 2, "disagree": 0}, "on_each_pair's_order": {"agree": 0, "disagree": 0, "too_close_to_tell": 1}}, "HSE06-D3(BJ) against r²SCAN+rVV10": {"on_each_member's_sign": {"agree": 2, "disagree": 0}, "on_each_pair's_order": {"agree": 0, "disagree": 0, "too_close_to_tell": 1}, "mean_difference": -0.015, "mean_absolute_difference_as_percent_of_the_mean_size": 0.8, "mean_absolute_difference_in_changes_between_members_as_percent_of_their_mean_size": null}, "rev-vdW-DF2 against r²SCAN+rVV10": {"on_each_member's_sign": {"agree": 2, "disagree": 0}, "on_each_pair's_order": {"agree": 0, "disagree": 0, "too_close_to_tell": 1}, "mean_difference": 0.225, "mean_absolute_difference_as_percent_of_the_mean_size": 12.7, "mean_absolute_difference_in_changes_between_members_as_percent_of_their_mean_size": null}, "ωB97M-V against r²SCAN+rVV10": {"on_each_member's_sign": {"agree": 2, "disagree": 0}, "on_each_pair's_order": {"agree": 0, "disagree": 0, "too_close_to_tell": 1}, "mean_difference": 0.015, "mean_absolute_difference_as_percent_of_the_mean_size": 0.8, "mean_absolute_difference_in_changes_between_members_as_percent_of_their_mean_size": null}, "RPBE against r²SCAN+rVV10": {"on_each_member's_sign": {"agree": 2, "disagree": 0}, "on_each_pair's_order": {"agree": 0, "disagree": 0, "too_close_to_tell": 1}, "mean_difference": 1.02, "mean_absolute_difference_as_percent_of_the_mean_size": 58.1, "mean_absolute_difference_in_changes_between_members_as_percent_of_their_mean_size": null}}}, {"quantity": "the reaction energy, in eV", "methods_and_checks": ["A model of a step in thermal atomic layer etching. Materials and reagents are varied systematically, so this pair needn't be a known or workable etch. A star marks what is bound to the surface. Each gas is the one written molecule, though some would condense or form dimers, as those of Al and Ga do strongly. Plane-wave PAW DFT on slabs in the DFT code, with no zero-point terms. A learned potential proposed the structures, r²SCAN+rVV10 converged them, and any other method is a single point on those. This sort missed our check against the temperatures at which chlorosilanes begin to exchange Cl for F on fluoride powders, which tests only an order. Over 14 cases, the path's highest point over the free reagent in r²SCAN+rVV10 put 16 of 22 like pairs (73%) in the measured order, where the mark was 75% and chance gives 50%. No other reagent or sort of surface was tested. Si(CH₃)₄, which doesn't react, lay above SiCl₄ on 5 of the 5 fluorides that have both values, where the mark was 5 of 6. No single step's measured barrier was found. RPBE has no dispersion term, so can put a state that dispersion binds, as it does a large adsorbed molecule, far too high. The methods' agreement is therefore also counted without it. A search with twice the effort and another seed led DFT to a highest saddle or a product over 0.1 eV lower in 8 of 28 repeated cases (by up to 1.19 eV), and to another sort of outcome in 3. On bare oxides alone, it found a lower one in 4 of 7. "], "members": [{"member": "0", "note": "F* + AlCl(CH₃)₂ → Cl* + AlF(CH₃)₂. It's on the prepared surface, which can rebuild to a lower form. Its own record lists a doubt.", "r²SCAN+rVV10": -0.02, "HSE06-D3(BJ)": -0.06, "rev-vdW-DF2": -0.04, "RPBE": 0.04, "ωB97M-V": -0.04}, {"member": "1", "note": "F* + AlCl(CH₃)₂ → Cl* + AlF(CH₃)₂. Its own record lists a doubt. ", "r²SCAN+rVV10": 1.07, "HSE06-D3(BJ)": 0.9, "rev-vdW-DF2": 1.0, "RPBE": 1.23, "ωB97M-V": 1.02}], "agreement": {"margin": 0.03, "all methods but RPBE": {"on_each_member's_sign": {"agree": 1, "disagree": 0, "too_close_to_tell": 1}, "on_each_pair's_order": {"agree": 1, "disagree": 0}}, "all methods": {"on_each_member's_sign": {"agree": 1, "disagree": 1}, "on_each_pair's_order": {"agree": 1, "disagree": 0}}, "HSE06-D3(BJ) against r²SCAN+rVV10": {"on_each_member's_sign": {"agree": 1, "disagree": 0, "too_close_to_tell": 1}, "on_each_pair's_order": {"agree": 1, "disagree": 0}, "mean_difference": -0.105, "mean_absolute_difference_as_percent_of_the_mean_size": 19.3, "mean_absolute_difference_in_changes_between_members_as_percent_of_their_mean_size": 11.9}, "rev-vdW-DF2 against r²SCAN+rVV10": {"on_each_member's_sign": {"agree": 1, "disagree": 0, "too_close_to_tell": 1}, "on_each_pair's_order": {"agree": 1, "disagree": 0}, "mean_difference": -0.045, "mean_absolute_difference_as_percent_of_the_mean_size": 8.3, "mean_absolute_difference_in_changes_between_members_as_percent_of_their_mean_size": 4.6}, "ωB97M-V against r²SCAN+rVV10": {"on_each_member's_sign": {"agree": 1, "disagree": 0, "too_close_to_tell": 1}, "on_each_pair's_order": {"agree": 1, "disagree": 0}, "mean_difference": -0.035, "mean_absolute_difference_as_percent_of_the_mean_size": 6.4, "mean_absolute_difference_in_changes_between_members_as_percent_of_their_mean_size": 2.8}, "RPBE against r²SCAN+rVV10": {"on_each_member's_sign": {"agree": 1, "disagree": 0, "too_close_to_tell": 1}, "on_each_pair's_order": {"agree": 1, "disagree": 0}, "mean_difference": 0.11, "mean_absolute_difference_as_percent_of_the_mean_size": 20.2, "mean_absolute_difference_in_changes_between_members_as_percent_of_their_mean_size": 9.2}}}]}